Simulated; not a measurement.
{"formula": "LaNbAsO", "space_group": "P4/nmm", "property": "relaxed structure and formation energy", "method": {"name": "r²SCAN", "program": "dft", "known_error": "On compounds other than oxides and halides in our tests, it missed measured formation enthalpies by 0.06 eV per atom and volumes by 1.6% on average. Its competing phases and elements may have used one too. Put on one zero, their energies agreed within 0.13 meV per atom in nine of ten, but about one magnetic run in fifty ended in another state."}, "notes": ["A learned potential took the relaxation's first steps, and DFT finished it. No distortion of lower symmetry was looked for, except any that an order of spins or orbitals brings, so the crystal may be unstable against one.", "The hull is built from a list of measured and predicted phases of these elements, in the same method. Most of those were relaxed by a learned potential and then loosely by DFT, which in a few left the potential's cell as it was.", "In our tests the cohesive energies of 22 transition metals missed by 0.4 eV per atom on average, and a compound carries its elements' errors in proportion.", "The states at the Fermi level are averaged over about 0.1 eV.", "Our list of phases has no other structure of this formula, so none was compared."], "caution": "Some of these results are doubtful; see the notes after them.", "values": {"formation_energy_eV_per_atom": -2.135, "energy_above_hull_meV_per_atom": 2, "cohesive_energy_eV_per_atom": 6.15, "band_gap_eV": 0.0, "states_at_fermi_level_per_eV_per_atom": 0.32, "unenhanced_sommerfeld_coefficient_mJ_per_K2_per_mol_of_atoms": 0.75, "density_g_per_cm3": 6.82, "volume_Å3_per_atom": 19.64, "magnetic_order": "antiferromagnetic", "kind_of_order_is_decided_in_this_method": false, "net_moment_μB_per_formula_unit": 0.0, "dimensions_of_bonding": 3, "is_polar": false, "nearest_neighbours_Å": {"La–O": 2.37, "Nb–As": 2.68}, "neighbours": {"La": "4 O at 2.37 Å and 4 As at 3.38 Å [LaO₄As₄ square antiprism]", "Nb": "4 As at 2.68 Å and 4 Nb at 2.87 Å [NbAs₄ tetrahedron, angles 99 to 115°]", "As": "4 Nb at 2.68 Å and 4 La at 3.38 Å", "O": "4 La at 2.37 Å"}, "shortest_distances_of_other_pairs_Å": {"La–La": 3.78}, "lowest_mixture_of_other_formulas": [{"formula": "La3NbO7", "space_group": "Pnma", "share_of_atoms": 0.393, "formation_energy_eV_per_atom": -3.578, "structure_is_from": "the Materials Project"}, {"formula": "Nb2As", "space_group": "Pnnm", "share_of_atoms": 0.321, "formation_energy_eV_per_atom": -0.64, "structure_is_by_analogy": true}, {"formula": "LaAs", "space_group": "Fm-3m", "share_of_atoms": 0.286, "formation_energy_eV_per_atom": -1.838, "structure_is_from": "the Materials Project"}], "energy_above_that_mixture_meV_per_atom": 2}, "structure": {"origin_choice": 2, "cell": {"a": 4.059, "c": 9.536}, "sites": [["La", "2c", 0.25, 0.25, 0.371], ["Nb", "2a", 0.75, 0.25, 0], ["As", "2c", 0.25, 0.25, 0.8172], ["O", "2b", 0.75, 0.25, 0.5]], "relaxed_in": "r²SCAN", "before_relaxation": {"source": "a calculated one from the Open Quantum Materials Database", "space_group": "P4/nmm", "origin_choice": 2, "cell": {"a": 4.065, "c": 9.462}, "sites": [["La", "2c", 0.25, 0.25, 0.3705], ["Nb", "2a", 0.75, 0.25, 0], ["As", "2c", 0.25, 0.25, 0.8148], ["O", "2b", 0.75, 0.25, 0.5]]}}, "notes_on_the_results": {"notes": ["Through its 4 As and 4 O, La shares faces with 4 La, edges with 4 La and 4 Nb, and corners with 4 La and 8 Nb. Through its 4 As, Nb shares edges with 4 La and 4 Nb, and corners with 8 La and 4 Nb (Nb–As–Nb 99°).", "The formation energy is relative to double hcp La, bcc Nb, black As (not its usual form) and O₂ molecules.", "The relaxed crystal is itself among the listed phases, one from OQMD.", "The magnetic order is undecided, since the lowest states are too close to rank with confidence. DFT often gives a metal weak moments that the real one lacks, so this one's may not be real."]}, "run_times": {"relaxation_and_ground_state": ["The learned potential PET-MAD, first guess at the structure, which DFT may not use (8 atoms): 12 s on 4 vCPUs (AMD EPYC).", "r²SCAN single point, 10 runs: from 8 s (8 atoms, 294 k-points, light settings) to 30 s (8 atoms, 294 k-points, spin-polarised, light settings) on 4 vCPUs (AMD EPYC), summing to 2.9 min.", "r²SCAN single point, 5 runs (16 atoms, spin-polarised): from 13 s (150 k-points, light settings) to 24 s (144 k-points, light settings) on 16 vCPUs (AMD EPYC), summing to 85 s.", "r²SCAN relaxation (8 atoms, 256 k-points, spin-polarised, 6 steps): 13 s on 16 vCPUs (AMD EPYC).", "r²SCAN single point with band energies (16 atoms, 288 k-points, bands at 96 k-points, spin-polarised): 40 s on 16 vCPUs (AMD EPYC).", "Together these used 49 vCPU-minutes."]}}